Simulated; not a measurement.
{"formula": "Ba2Ag4SbAs3", "space_group": "P-4m2", "property": "Bader charges", "method": {"name": "r²SCAN, with Bader's analysis of the density", "program": "our DFT code", "known_error": "In our tests on over 100 crystals, our DFT code's and VASP's mean charges of an element differed by 0.01 e in the median, and by about 0.3 e at most, in perchlorates, where our DFT code's match a calculation with all the electrons."}, "notes": ["Sites are numbered by element in the order of the structure's list, and are given only where an element's atoms differ by 0.05 e or more.", "A Bader charge is not an oxidation state: in a salt it's usually smaller, and in an alloy it also counts how the atoms share the space.", "Our own script averages the atoms' charges, and gives any maximum of the density on a bond between two like atoms of a non-metal or metalloid to those atoms.", "Electrons between the atoms, as in an electride, count as an atom's unless the density has a maximum there.", "The values leave out spin–orbit coupling."], "values": {"mean_charges_e": {"Ba": 1.34, "Ag": -0.09, "Sb": -0.14, "As": -0.73}, "charges_of_unlike_sites_e": {"Ag1": 0.01, "Ag2": 0.01, "Ag3": -0.18, "As1": -0.52, "As2": -0.84}, "mean_basin_volumes_Å3": {"Ba": 26.6, "Ag": 21.1, "Sb": 28.2, "As": 25.9}}, "structure": {"cell": {"a": 4.631, "c": 11.355}, "sites": [["Ba", "2g", 0, 0.5, 0.2362], ["Ag", "1a", 0, 0, 0], ["Ag", "1b", 0.5, 0.5, 0], ["Ag", "2g", 0, 0.5, 0.6393], ["Sb", "1c", 0.5, 0.5, 0.5], ["As", "1d", 0, 0, 0.5], ["As", "2g", 0, 0.5, 0.8685]], "relaxed_in": "r²SCAN", "starting_structure": "a calculated one from the Alexandria database"}, "ground_state": {"method": "r²SCAN", "program": "our DFT code", "energy_above_hull_meV_per_atom": 37, "magnetic_order": "none"}, "run_times": {"this_property": ["Our DFT code, r²SCAN single point with Bader charges (10 atoms, 384 k-points): 47 s on 4 vCPUs (AMD EPYC)."]}}